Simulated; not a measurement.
{"material": "amorphous Si₆₆Zr₂₂Ba₁₂ oxynitride with 66% N", "nominal_atomic_percent": {"Ba": 4.97, "N": 38.65, "O": 19.91, "Si": 27.35, "Zr": 9.12}, "how_its_cells_were_made": "The learned potential PET-MAD-S 1.6 cooled 6 melts of about 99 atoms (starting temperature 3700 to 4400 K) at 81 to 96 K/ps, with its pressure corrected to DFT's, to 45% of their starting temperature, and then to 300 K in a few ps. VASP, in r²SCAN+rVV10 without spin, then relaxed each glass's atoms and volume at 0 K. Springs kept the hot anions from pairing. So fast a quench leaves more disorder than a real glass has, and the composition may really crystallise or unmix.", "cell": "Number 2 of 6. One cell's values scatter about the glass's.", "atoms_in_the_cell": {"Ba": 5, "N": 38, "O": 20, "Si": 27, "Zr": 9}, "structure": {"method": "A learned potential's quench, last relaxed in r²SCAN+rVV10 by our DFT code.", "cubic_cell_side_angstrom": 10.844, "positions_angstrom": {"Ba": [[6.79, 10.61, 6.38], [9.92, 9.4, 4.39], [2.99, 6.01, 10.34], [3.33, 10.52, 4.34], [7.53, 0.72, 10.41]], "N": [[8.51, 6.17, 8.35], [10.67, 3.03, 5.29], [1.67, 6.53, 1.8], [4.81, 8.83, 0.04], [0.47, 4.98, 10.12], [7.19, 8.31, 9.19], [3.95, 4.67, 3.61], [6.25, 6.14, 0.14], [1.01, 10.2, 8.44], [3.21, 0.38, 9.88], [10.17, 6.71, 5.9], [9.87, 0.75, 9.37], [6.97, 8.33, 1.65], [4.4, 2.24, 3.17], [8.35, 6.72, 3.58], [8.28, 4.79, 5.94], [6.29, 3.45, 10.07], [10.06, 8.53, 8.85], [4.17, 4.04, 0.8], [10.21, 5.0, 1.98], [4.49, 6.84, 2.0], [7.45, 7.47, 6.21], [3.62, 6.07, 6.47], [4.7, 7.63, 8.59], [9.27, 10.51, 6.97], [5.6, 10.45, 8.7], [5.64, 6.58, 4.38], [7.71, 2.44, 7.38], [6.47, 4.54, 2.23], [2.81, 7.5, 4.26], [1.8, 3.53, 2.29], [6.01, 3.08, 5.08], [6.2, 4.52, 7.64], [1.91, 7.62, 7.84], [1.82, 0.8, 1.28], [1.41, 4.45, 7.22], [0.88, 5.37, 4.19], [3.1, 3.24, 5.81]], "O": [[3.34, 0.13, 7.15], [8.65, 3.2, 3.49], [4.93, 10.06, 2.44], [2.46, 8.81, 1.89], [10.59, 8.69, 1.98], [6.89, 9.11, 4.13], [10.76, 2.6, 0.65], [10.04, 3.44, 8.28], [8.85, 1.11, 4.91], [8.72, 4.19, 10.83], [4.82, 2.02, 8.15], [1.14, 1.56, 6.85], [1.35, 8.31, 10.51], [1.58, 2.71, 9.2], [4.33, 8.39, 6.14], [9.15, 7.1, 0.03], [3.82, 4.29, 8.52], [1.31, 10.05, 5.67], [10.75, 1.5, 3.04], [7.14, 0.44, 2.47]], "Si": [[5.59, 8.92, 9.37], [4.22, 0.53, 8.55], [5.28, 3.47, 8.7], [1.0, 5.1, 2.53], [9.77, 2.17, 4.15], [10.02, 10.2, 8.41], [3.54, 3.53, 2.25], [1.33, 3.05, 6.07], [8.73, 7.59, 9.39], [5.62, 7.6, 0.9], [8.72, 6.32, 6.62], [4.34, 3.28, 4.58], [1.69, 10.83, 7.01], [3.15, 4.5, 7.04], [7.04, 3.69, 6.36], [4.18, 7.04, 5.12], [2.97, 7.34, 2.6], [0.98, 8.08, 1.27], [0.93, 8.51, 8.9], [0.66, 3.99, 8.79], [3.53, 7.61, 7.44], [5.78, 4.49, 0.54], [0.92, 2.09, 1.88], [10.31, 4.26, 0.43], [5.23, 5.59, 3.0], [6.53, 9.7, 2.59], [7.13, 7.43, 4.52]], "Zr": [[6.69, 2.5, 3.18], [9.56, 1.7, 7.02], [1.1, 1.05, 10.08], [6.39, 6.72, 7.88], [3.53, 10.38, 0.83], [8.13, 6.34, 1.51], [8.15, 4.11, 8.88], [9.61, 5.14, 4.26], [1.27, 6.48, 5.77]]}}, "density": {"method": "The volume that VASP's r²SCAN+rVV10 gave after the learned potential's quench.", "known_error": "It was 4% from the measured density (root mean square) in 45 oxide glasses and dense films.", "g_per_cm3": 4.06}, "thermal_conductivity": {"method": "Calculated by the harmonic theory of Allen and Feldman, in r²SCAN+rVV10 without spin, by our plane-wave PAW DFT code. That relaxed the cell's atoms again at its volume, to 0.003 eV/Å, and found its force constants by perturbation theory, at 500 eV and Γ. They were interpolated to 4×4×4 wavevectors, with the long-ranged forces of the Born charges. A mode's diffusivity sums its couplings to the others by the heat flux, and we gave that sum's delta function a Gaussian's standard deviation of 1.5 meV, which is four spacings of the lower half of the modes. The modes have Bose–Einstein statistics, and the structure is frozen at every temperature. Anharmonicity, the long free paths of sound waves, any electrons' heat and a film's interfaces are left out.", "known_error": "It usually reads low, and it failed its check on films. For about 55 bulk oxide glasses at room temperature, it gave a median 0.8 of the measured value, and 0.65 to 1.1 for eight in ten. About a quarter of those were measured as diffusivities, which we multiplied by our own heat capacities. For 19 oxide and nitride films the median was 0.8 too, but that range was 0.5 to 1.6, and it predicted the changes between one laboratory's films no better than assuming none. In–Zn and In–Ga–Zn oxides read 0.45 to 0.75, and no oxide of Hf or Zr could be checked. Other temperatures are nearly unchecked, and the cold values can be much lower still, as Si₃N₄'s was at 100 K.", "at_300_k_w_per_m_k": 0.777, "along_x_y_and_z_at_300_k_w_per_m_k": [0.767, 0.673, 0.889], "by_temperature_w_per_m_k": {"100 K": 0.344, "150 K": 0.502, "200 K": 0.62, "250 K": 0.709, "300 K": 0.777, "400 K": 0.868, "500 K": 0.924, "600 K": 0.96}}, "dielectric_response": {"method": "Perturbation theory in r²SCAN+rVV10 by our DFT code, on a shifted 2×2×2 mesh, with the ions' part from the harmonic modes at Γ. One soft mode can dominate that part in a cell.", "known_error": "These weren't themselves checked against measurements. In 356 oxide cells both constants were a median 2% above those of a method in VASP, whose static constant erred by about 25% against measured oxides. That one was 1.6 to 1.8 times too high for five of nine films with much La or Zr, and only 0.4 to 0.6 of the four highest measured constants, those of Nb₂O₅, SrTa₂O₆, LaLuO₃ and a bismuth borate.", "electronic_dielectric_constant": 4.35, "static_dielectric_constant": 15.3, "mean_born_charges_e": {"Ba": 2.82, "N": -2.59, "O": -2.19, "Si": 3.26, "Zr": 4.45}}, "run_times": ["r²SCAN+rVV10 relaxation, perturbation theory with a field and Allen–Feldman sums in our DFT code (99 atoms): 465 s on 16 vCPUs (AMD EPYC)."]}